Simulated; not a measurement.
{"formula": "Mg2Zn3Ga8", "space_group": "C2/m", "property": "plasma frequency and Fermi velocity", "method": {"name": "r²SCAN", "program": "The DFT code and BoltzTraP2 26.3.1", "known_error": "In our tests on 28 metals, its plasma frequencies missed the measured ones by 13% in the median and were mostly too high, most of all in the magnets Fe and FeSn, at 1.7 and 2.6 times the measured."}, "notes": ["BoltzTraP2 interpolated the bands from 5132 irreducible k-points. The sums over the Fermi surface are at 300 K, without spin–orbit coupling. The plasma frequency is Drude's, unscreened. All electrons are taken to have one mean free path λ, which isn't calculated. Correlations that make electrons heavier are left out."], "values": {"plasma_frequency_eV": 4.65, "rms_fermi_velocity_1e5_m_per_s": 7.85, "resistivity_times_mean_free_path_1e-16_ohm_m2": 18.9, "lowest_plasma_frequency_eV": 4.01, "highest_plasma_frequency_eV": 5.33, "resistivity_times_mean_free_path_along_best_axis_1e-16_ohm_m2": 14.6, "resistivity_times_mean_free_path_along_worst_axis_1e-16_ohm_m2": 24.6}, "structure": {"cell": {"a": 8.445, "b": 8.765, "c": 7.267, "beta": 117.04}, "sites": [["Mg", "4i", 0.2848, 0, 0.8211], ["Zn", "2a", 0, 0, 0], ["Zn", "4h", 0, 0.2256, 0.5], ["Ga", "4i", 0.1487, 0, 0.391], ["Ga", "4i", 0.4062, 0, 0.2965], ["Ga", "8j", 0.0816, 0.2527, 0.8847]], "relaxed_in": "r²SCAN", "starting_structure": "a calculated one from the Alexandria database"}, "ground_state": {"method": "r²SCAN", "program": "dft", "energy_above_hull_meV_per_atom": 81, "magnetic_order": "none"}, "notes_on_the_results": {"notes": ["The plasma frequency is 5.33 eV along b, 4.52 at 6° from the normal to the bc plane and 4.01 at 6° from c, with a root mean square of 4.65. On their own k-mesh, these sums have 0.25 states per eV and atom at the Fermi level.", "The resistivity times λ is 14.6 × 10⁻¹⁶ Ω m² along b, 20.2 at 5° from the normal to the bc plane and 24.6 at 5° from c, with a harmonic mean of 18.9."]}, "run_times": {"this_property": ["r²SCAN single point with band energies, 11 runs (13 atoms, 200 k-points): from 14 s (bands at 257 k-points) to 68 s (bands at 1,710 k-points) on 16 vCPUs, summing to 7.4 min.", "BoltzTraP2, band interpolation and Boltzmann transport, 4 runs (13 atoms, 8 bands): from 6 s (97 irreducible k-points) to 19 s (1,777 irreducible k-points) on 4 vCPUs (Intel Xeon), summing to 45 s.", "BoltzTraP2, band interpolation and Boltzmann transport (13 atoms, 8 bands, 5,132 irreducible k-points): 63 s on 32 vCPUs (Intel Xeon).", "Together these used 2.6 vCPU-hours."]}}